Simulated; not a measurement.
{"property": "hyperfine couplings of a paramagnetic defect, as ESR and ENDOR would see them", "host": "diamond", "formula": "C", "defect": "Be on a site of C next to Be on a site of C", "symbol": "Be_C–Be_C", "charge": -1, "spin_S": "1/2", "method": "Every coupling is calculated by DFT, and not measured, in the plane-wave PAW program VASP 6.6.1 (a patched build), with the tensors as in Szász, Hornos, Marsman and Gali (Phys. Rev. B 88, 075202). Each is under its method's name: the screened hybrid HSE06; DD-PBE0, an unscreened hybrid with a share of 1/ε∞ = 0.173 of exact exchange (with ε∞ from r²SCAN in our DFT code); the meta-GGA r²SCAN; or the GGA PBEsol. With less exact exchange a trapped carrier tends to spread further. The cell has 216 sites, on r²SCAN's lattice from our DFT code, with the Γ point alone, a cutoff of 400 eV and the PAW files Be_sv and C. The starting structure and the spin came from an earlier search over sites, shapes and spins, in r²SCAN and HSE06 in our DFT code. HSE06 relaxed it at that spin, aiming at forces under 0.05 eV/Å. Each method was then made self-consistent at that one structure and spin, from HSE06's orbitals. The contact term includes VASP's perturbative term for the core's polarisation at C, which VASP finds with a GGA's potential in every method. The calculation is scalar-relativistic, with no spin–orbit coupling, and so has no g shift and no orbital term. It has no vibrations either. Nuclear spins, moments and abundances are from EasySpin's table, after Stone (IAEA INDC(NDS)-0658 and 0650).", "lab_check": "For nuclei other than transition-metal guests' own, the method passed its check against 73 measured couplings of 45 centres: HSE06's median error in a coupling's size was 7%, with 65 within 30%. DD-PBE0's was 7%, r²SCAN's 10% and PBEsol's 19%. HSE06's median error in 16 measured quadrupole couplings' sizes was 8%, and 58 of 71 centres had the point group of their source's model. Signs weren't checked, and many of the measured values were read from abstracts or from others' tables. Another 8 measured centres have no finished calculation.", "known_error": "In tests in HSE06 on a few centres, the largest coupling of the atom with the most spin changed by up to 7% in a cell twice as large (5 centres, in SiC, AlN, Si₃N₄ and HfO₂), by up to 3% with a higher cutoff and finer grids (9 centres), and by under 1% when relaxed further (10). In the first two of those tests, weaker couplings changed by up to 11% and 6%. All of those were at the Γ point. For five more centres in smaller cells of InGaZnO₄, In₂O₃ and ZnO, three of them at a mean-value point, the higher cutoff and finer grids changed none by over 4%. In narrower gaps the spin reaches further, and the errors are larger: for Se⁺ in Si, in PBEsol, 512 sites on a mesh changed the nearest Si's coupling by about 20%, and a weaker one by over a factor of two. Each PAW file was tested on a few small radicals or free ions, against all-electron X2C in PySCF in the same functional, with the coupling's operator by our own code. Each isotope below has VASP's error in a for the worst test with s-like spin, and for the worst with pure p or d spin, whose a comes from polarisation alone, where there was such a test. Those errors are percentages of the all-electron HSE06 value, and a positive one lies on the side away from zero. With p or d spin, much of r²SCAN's and PBEsol's difference from HSE06 in a is this error in the core's treatment, so b and the atoms' spins compare the functionals more fairly. The field gradients weren't tested in that way. Quadrupole couplings of B, Zn, Ga, Ge and In may be somewhat off. Searching 61 defects again, with three times the random moves, found a lower state at 7 of their 183 stable charges (4%).", "definitions": "Couplings are for H = S·A·I, with the state's whole spin S, and include the sign of the isotope's magnetic moment. The isotropic part a is the contact term. The axial part b is half of the dipolar principal value of largest size, so an axial tensor has a + 2b along its axis and a − b across it. At g = 2, 28.0 MHz splits a line by 1 mT. Vzz is the electric field gradient's principal value of largest size, and η is |Vxx − Vyy|/|Vzz|. In the methods other than HSE06, b and Vzz are from the principal values whose axes lie nearest to HSE06's. An atom's spin is the net spin, in electrons, of all the space that is nearer to it than to any other atom, so a vacancy's is shared among its neighbours. The parts by angular momentum are those within its PAW sphere, which misses much of a diffuse orbital and can take in some of a neighbour's. Places are in Å from the defect's middle. They and the axes are in the Cartesian frame of the primitive cell below. A small v is a vacancy.", "notes": ["The quadrupole coupling of Be may be somewhat too large, through its PAW file.", "In r²SCAN the a of Be is a little rough. "], "structure_in_HSE06": {"in_words": "One Be lies on a 4-fold site of C, with 3 C at 1.63 to 1.73 Å and 1 Be at 1.95 Å. One Be lies 0.44 Å from a 4-fold site of C, with 3 C at 1.58 to 1.61 Å and 1 Be at 1.95 Å. Those two atoms are 1.95 Å apart.", "atoms_as_element_x_y_z_spin": ["Be 0.60 -0.55 0.54 0.08", "Be -0.60 0.55 -0.54 0.02", "C -1.27 1.25 0.71 0.02", "C -1.26 -0.71 -1.24 0.02", "C 0.69 1.24 -1.23 0.07", "C 1.49 -1.54 -0.39 0.06", "C 1.48 0.40 1.55 0.06", "C -0.42 -1.53 1.54 0.27"]}, "spin_on_all_atoms_by_element": {"HSE06": {"Be": 0.1, "C": 0.9}, "DD-PBE0": {"Be": 0.1, "C": 0.9}, "r²SCAN": {"Be": 0.09, "C": 0.91}, "PBEsol": {"Be": 0.1, "C": 0.9}}, "isotopes": {"⁹Be": {"I": "3/2", "γ/2π_MHz/T": -5.983, "Q_barn": 0.0529, "natural_abundance_percent": 100.0, "tests_on_radicals": {"with s-like spin": {"all_electron_a_in_HSE06_MHz": -180, "VASP's_error_percent": {"HSE06": 0, "r²SCAN": -8, "PBEsol": 1}}, "VASP's_error_in_b_in_HSE06_percent": -4}}, "¹³C": {"I": "1/2", "γ/2π_MHz/T": 10.708, "natural_abundance_percent": 1.07, "tests_on_radicals": {"with s-like spin": {"all_electron_a_in_HSE06_MHz": 288, "VASP's_error_percent": {"HSE06": 1, "r²SCAN": 9, "PBEsol": 5}}, "with pure p spin": {"all_electron_a_in_HSE06_MHz": 83.2, "VASP's_error_percent": {"HSE06": 5, "r²SCAN": 40, "PBEsol": 19}}, "VASP's_error_in_b_in_HSE06_percent": 3}}}, "about_the_shells": "No symmetry was imposed on the runs. The approximate point group has those of the crystal's operations that keep the nearby atoms within 0.07 Å (0.2 Å in a flexible network, if its bonds match), and the main spins and their couplings within 15%, in HSE06 or on a mesh if one was run. Spins and tensors are averaged over it, since the supercell and its k-point often have less symmetry than the defect. Where they split like nuclei by more than that, the group found is too low. A shell is the nuclei of one element that lie about as far from the defect's middle and whose principal values match within about 5% of the largest, by symmetry or by chance. Its values are their mean, and its place, neighbours and axis are those of one of them. Only the defect's own atoms, those with the most spin and the most strongly coupled are given, and none that lies nearly as close to the defect's image in the next cell. The values are for one frozen structure, whose spin can be gathered on fewer atoms than ESR finds. A real centre that hops or tunnels between like distortions shows their average, and one on another of the host's sites may differ.", "approximate_point_group": "Cs", "shells": [{"nucleus": "⁹Be", "count": 1, "role": "the defect's own", "place_Å": "0.60 -0.55 0.54", "from_the_nearest_atom_with_the_most_spin_Å": 1.73, "neighbours": "3 C at 1.63 to 1.73 Å and 1 Be at 1.95 Å", "spin_on_each_atom": {"HSE06": 0.077, "DD-PBE0": 0.074, "r²SCAN": 0.063, "PBEsol": 0.071}, "spin_in_its_sphere_in_HSE06": {"s": -0.003, "p": 0.072}, "isotropic_a_MHz": {"HSE06": 7.0, "DD-PBE0": 5.64, "r²SCAN": 6.89, "PBEsol": 2.5}, "axial_b_MHz": {"HSE06": -3.02, "DD-PBE0": -2.82, "r²SCAN": -2.44, "PBEsol": -2.33}, "principal_values_in_HSE06_MHz": [10.2, 9.81, 0.97], "axis_of_b_in_HSE06": "0.79 0.43 -0.43", "quadrupole_coupling_eQVzz/h_MHz": {"HSE06": 2.17, "DD-PBE0": 2.16, "r²SCAN": 2.14, "PBEsol": 2.11}, "η_in_HSE06": 0.98}, {"nucleus": "⁹Be", "count": 1, "role": "the defect's own", "place_Å": "-0.60 0.55 -0.54", "from_the_nearest_atom_with_the_most_spin_Å": 2.95, "neighbours": "3 C at 1.58 to 1.61 Å and 1 Be at 1.95 Å", "spin_on_each_atom": {"HSE06": 0.023, "DD-PBE0": 0.026, "r²SCAN": 0.025, "PBEsol": 0.031}, "spin_in_its_sphere_in_HSE06": {"p": 0.028}, "isotropic_a_MHz": {"HSE06": 1.01, "DD-PBE0": 0.91, "r²SCAN": 1.9, "PBEsol": 0.75}, "axial_b_MHz": {"HSE06": -1.16, "DD-PBE0": -1.23, "r²SCAN": -1.21, "PBEsol": -1.28}, "principal_values_in_HSE06_MHz": [2.22, 2.13, -1.31], "axis_of_b_in_HSE06": "0.79 0.43 -0.43", "quadrupole_coupling_eQVzz/h_MHz": {"HSE06": 3.21, "DD-PBE0": 3.17, "r²SCAN": 3.08, "PBEsol": 3.04}, "η_in_HSE06": 0.23}, {"nucleus": "¹³C", "count": 1, "role": "the one with the most spin in HSE06", "place_Å": "-0.42 -1.53 1.54", "neighbours": "3 C at 1.51 to 1.52 Å and 1 Be at 1.73 Å", "spin_on_each_atom": {"HSE06": 0.271, "DD-PBE0": 0.251, "r²SCAN": 0.225, "PBEsol": 0.202}, "spin_in_its_sphere_in_HSE06": {"s": 0.016, "p": 0.182}, "isotropic_a_MHz": {"HSE06": 74.9, "DD-PBE0": 66.4, "r²SCAN": 69.1, "PBEsol": 47.9}, "core's_part_of_a_in_HSE06_MHz": -38.0, "axial_b_MHz": {"HSE06": 33.7, "DD-PBE0": 31.2, "r²SCAN": 28.6, "PBEsol": 24.8}, "principal_values_in_HSE06_MHz": [142, 41.5, 41.0], "axis_of_b_in_HSE06": "0.61 0.56 -0.56"}, {"nucleus": "¹³C", "count": 1, "place_Å": "0.69 1.24 -1.23", "from_the_nearest_atom_with_the_most_spin_Å": 4.07, "neighbours": "3 C at 1.50 to 1.56 Å and 1 Be at 1.61 Å", "spin_on_each_atom": {"HSE06": 0.074, "DD-PBE0": 0.077, "r²SCAN": 0.078, "PBEsol": 0.078}, "spin_in_its_sphere_in_HSE06": {"s": 0.005, "p": 0.053}, "isotropic_a_MHz": {"HSE06": 22.8, "DD-PBE0": 22.1, "r²SCAN": 24.9, "PBEsol": 19.1}, "core's_part_of_a_in_HSE06_MHz": -11.2, "axial_b_MHz": {"HSE06": 9.99, "DD-PBE0": 10.4, "r²SCAN": 10.7, "PBEsol": 10.3}, "principal_values_in_HSE06_MHz": [42.8, 13.0, 12.7], "axis_of_b_in_HSE06": "0.60 0.56 -0.56"}, {"nucleus": "¹³C", "count": 2, "place_Å": "1.49 -1.54 -0.39", "from_the_nearest_atom_with_the_most_spin_Å": 2.72, "neighbours": "3 C at 1.50 to 1.53 Å and 1 Be at 1.63 Å", "spin_on_each_atom": {"HSE06": 0.062, "DD-PBE0": 0.061, "r²SCAN": 0.057, "PBEsol": 0.055}, "spin_in_its_sphere_in_HSE06": {"s": 0.004, "p": 0.043}, "isotropic_a_MHz": {"HSE06": 18.3, "DD-PBE0": 16.4, "r²SCAN": 16.9, "PBEsol": 12.0}, "core's_part_of_a_in_HSE06_MHz": -8.93, "axial_b_MHz": {"HSE06": 8.32, "DD-PBE0": 8.07, "r²SCAN": 7.79, "PBEsol": 7.06}, "principal_values_in_HSE06_MHz": [34.9, 10.3, 9.7], "axis_of_b_in_HSE06": "0.71 -0.37 -0.60"}, {"nucleus": "¹³C", "count": 2, "place_Å": "-2.12 -3.27 1.48", "from_the_nearest_atom_with_the_most_spin_Å": 2.43, "neighbours": "4 C at 1.54 to 1.55 Å", "spin_on_each_atom": {"HSE06": 0.028, "DD-PBE0": 0.026, "r²SCAN": 0.026, "PBEsol": 0.023}, "spin_in_its_sphere_in_HSE06": {"s": 0.003, "p": 0.02}, "isotropic_a_MHz": {"HSE06": 13.8, "DD-PBE0": 12.7, "r²SCAN": 14.0, "PBEsol": 10.1}, "core's_part_of_a_in_HSE06_MHz": -4.15, "axial_b_MHz": {"HSE06": 4.06, "DD-PBE0": 3.87, "r²SCAN": 3.88, "PBEsol": 3.37}, "principal_values_in_HSE06_MHz": [21.9, 9.81, 9.68], "axis_of_b_in_HSE06": "0.63 0.61 -0.48"}, {"nucleus": "¹³C", "count": 1, "place_Å": "-0.33 -3.26 3.27", "from_the_nearest_atom_with_the_most_spin_Å": 2.45, "neighbours": "4 C at 1.54 to 1.55 Å", "spin_on_each_atom": {"HSE06": 0.025, "DD-PBE0": 0.023, "r²SCAN": 0.023, "PBEsol": 0.02}, "spin_in_its_sphere_in_HSE06": {"s": 0.002, "p": 0.018}, "isotropic_a_MHz": {"HSE06": 12.2, "DD-PBE0": 11.2, "r²SCAN": 12.6, "PBEsol": 9.03}, "core's_part_of_a_in_HSE06_MHz": -3.7, "axial_b_MHz": {"HSE06": 3.55, "DD-PBE0": 3.38, "r²SCAN": 3.36, "PBEsol": 2.92}, "principal_values_in_HSE06_MHz": [19.3, 8.82, 8.56], "axis_of_b_in_HSE06": "-0.53 -0.60 0.60"}, {"nucleus": "¹³C", "count": 2, "place_Å": "-1.26 -0.71 -1.24", "from_the_nearest_atom_with_the_most_spin_Å": 3.02, "neighbours": "3 C at 1.50 to 1.55 Å and 1 Be at 1.59 Å", "spin_on_each_atom": {"HSE06": 0.023, "DD-PBE0": 0.024, "r²SCAN": 0.024, "PBEsol": 0.024}, "spin_in_its_sphere_in_HSE06": {"s": 0.002, "p": 0.018}, "isotropic_a_MHz": {"HSE06": 4.99, "DD-PBE0": 4.69, "r²SCAN": 5.47, "PBEsol": 3.83}, "core's_part_of_a_in_HSE06_MHz": -3.67, "axial_b_MHz": {"HSE06": 3.31, "DD-PBE0": 3.36, "r²SCAN": 3.46, "PBEsol": 3.25}, "principal_values_in_HSE06_MHz": [11.6, 1.82, 1.54], "axis_of_b_in_HSE06": "0.72 0.56 0.40"}], "agreement_between_methods": {"about": "Each is against HSE06. The overlap is 1 − Σ|s − s′|/Σ(|s| + |s′|) over all atoms, and is 1 where their spins are the same. The counts and the mean are over the shells above that have a principal value of 5 MHz or more in HSE06, and the mean is of the changes' sizes, in the principal value whose axis lies nearest to that of HSE06's largest.", "DD-PBE0": {"overlap_of_the_atoms'_spins": 0.97, "shells_with_the_same_sign_of_a": "7 of 7", "same_strongest_shell": true, "mean_change_in_the_largest_principal_value_percent": 7}, "r²SCAN": {"overlap_of_the_atoms'_spins": 0.92, "shells_with_the_same_sign_of_a": "7 of 7", "same_strongest_shell": true, "mean_change_in_the_largest_principal_value_percent": 6}, "PBEsol": {"overlap_of_the_atoms'_spins": 0.9, "shells_with_the_same_sign_of_a": "7 of 7", "same_strongest_shell": true, "mean_change_in_the_largest_principal_value_percent": 25}}, "host_crystal": {"space_group": "Fd-3m", "primitive_cell_Å": ["0.0000 1.7799 -1.7799", "-1.7799 -1.7799 0.0000", "0.0000 1.7799 1.7799"], "supercell_matrix": [[-3, 0, 3], [-3, 0, -3], [-3, -6, -3]], "nearest_image_Å": 10.7}, "run_times": ["a rough start in PBEsol or PBEsol+U, an HSE06 relaxation, and the couplings in HSE06 and then in the three other methods, in VASP (216 atoms): 10,398 s on 16 vCPUs (Intel Xeon)."]}